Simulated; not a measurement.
{"formula": "NaPrTe2", "space_group": "Fd-3m", "property": "point defect", "of": {"defect": "Pr on Na's site"}, "method": {"name": "HSE06 supercell at one k-point, with the atoms held where r²SCAN+rVV10 left them after a search in PBEsol, and corrected for its size, with the 4f electrons of Pr held in the core, as many as Pr³⁺ has", "program": "VASP 6.6.1, with our DFT code for the band gap and the permittivities, and pydefect 0.10.1 for the correction", "known_error": "This sort of defect wasn't checked systematically, but donors' levels deeper than 0.1 eV were 0.3 eV from measured ones on average, and anion vacancies' 0.5 eV; any level at which the 4f shell of Pr gains or loses an electron is missing, and so is any charge that needs one."}, "notes": ["Charges from +2 to −4 were calculated, in a supercell of 64 atoms whose images lie 12.9 Å apart. There, at one mean-value k-point, away from Γ, VASP relaxed 24 defect structures with PBEsol, and then, with r²SCAN+rVV10, the best at each charge that the defect held. A relaxation stops, often at its first step in the second functional, once it is predicted to gain under 4 meV more in the first or 8 meV in the second, and that gain is counted. One that runs out of steps may have up to 50 meV left. The size correction (after Kumagai and Oba) uses a static permittivity of 15.7.", "Each charge's spin was chosen at a k-point that splits degenerate levels, and in PBEsol unless another came close there, so a higher one may be the true one. Only the nearest neighbours are listed, so longer bonds may be left out.", "The remaining notes are on the crystal's structure and ground state.", "Pr is calculated as trivalent, with its 4f electrons held in the core, so their moment and levels are left out. Its PAW file is pslibrary's, regenerated with an added f projector that was set by agreement with VASP.", "The gap in r²SCAN+rVV10 is typically 20 to 30% too narrow, by our tests.", "With spin–orbit coupling a gap in r²SCAN+rVV10 is usually too narrow, so it needn't be nearer the real one than the gap without.", "The ground state's values with spin–orbit coupling are our DFT code's without it, plus the changes that VASP finds in r²SCAN, since our DFT code can't add it with our PAW files that hold 4f electrons in the core."], "caution": "Some of these results are doubtful; see the notes after them.", "structure": {"origin_choice": 2, "cell": {"a": 12.869}, "sites": [["Na", "16c", 0, 0, 0], ["Pr", "16d", 0.5, 0.5, 0.5], ["Te", "32e", 0.2516, 0.2516, 0.2516]], "relaxed_in": "r²SCAN+rVV10", "starting_structure": "a measured one from the Crystallography Open Database"}, "values": {"host_band_gap_eV": 1.62, "stable_charges": [2, 1, 0], "transition_levels": [{"charges": "+2/+1", "above_valence_band_eV": null, "below_conduction_band_eV": null}, {"charges": "+1/0", "above_valence_band_eV": null, "below_conduction_band_eV": null}]}, "ground_state": {"method": "r²SCAN+rVV10", "program": "our DFT code", "energy_above_hull_meV_per_atom": 0, "magnetic_order_without_4f_moments": "none"}, "notes_on_the_results": {"notes": ["VASP then ran HSE06 on four of the defect's structures and on the perfect cell, with the atoms held. Those are the states that were stable in r²SCAN or might become so, and the hybrid hasn't tested any other charge. The valence-band top is the perfect cell's highest level, moved by r²SCAN's step from its k-point to the true top, and the gap of 1.6 eV is HSE06's by our DFT code. These values leave out spin–orbit coupling, which narrows the ground state's gap by 0.29 eV. The 4f electrons of Pr are held in the core, so any band edge, level or trapping that they would bring is left out.", "A carrier is widely spread in the hybrid. In so small a cell its exchange with itself and the size correction then make its level too deep, so that isn't settled.", "As the Fermi level rises through the gap, the defect's charge goes from +2 to +1, then 0. (+2/+1) isn't settled, and came out 1.42 eV above the valence-band top and 0.20 eV below the conduction-band bottom. (+1/0) isn't settled, and came out 1.57 eV above the valence-band top and 0.05 eV below the conduction-band bottom. No negative state was found to be stable in the gap (though the crossing (0/−1) lies only 0.22 eV inside the conduction band).", "Counting from the valence-band top, the study from r²SCAN+rVV10's energies, in the same gap, has (+2/+1) at 1.49 eV; (+1/0) not settled.", "At a charge of +2, it has 6 Te at 3.19 Å, where Na had 6 Te at 3.24 Å. At a charge of +1, with one unpaired electron and 58% of the atoms' spin on five Pr, it has 6 Te at 3.20 Å, where Na had 6 Te at 3.24 Å. At a charge of 0, with two unpaired electrons and 43% of the atoms' spin on four Pr, it has 6 Te at 3.21 Å, where Na had 6 Te at 3.24 Å.", "At a charge of +1 and 0 a carrier has a wide orbital, which in so small a cell gains up to 0.06 eV too much by exchange with itself, so it may be bound that much less.", "The remaining notes are on the crystal's structure and ground state.", "The ground state's band edges weren't searched for again with spin–orbit coupling, so its gap with that may be too wide."]}, "run_times": {"this_property": ["Our DFT code, r²SCAN single point, 2 runs (16 atoms): 5 s (16 k-points) and 10 s (4×4×4 k-mesh) on 4 vCPUs.", "Our DFT code, r²SCAN single point with band energies, 3 runs (16 atoms): from 9 s (16 k-points, bands at 2 k-points) to 35 s (16 k-points, bands at 22 k-points) on 4 vCPUs (Intel Xeon), summing to 59 s.", "Our DFT code, HSE06 single point (16 atoms, 3×3×3 k-mesh): 66 s on 16 vCPUs (Intel Xeon).", "Our DFT code, r²SCAN DFPT Γ-point phonons, permittivity and Born charges with their ground state (16 atoms, 4×4×4 k-mesh, 6×6×6 k-mesh for the field's response in a reduced basis): 2.1 min on one H100 GPU.", "pydefect, finite-size charge corrections, 31 runs: 2 to 3 s each on 4 vCPUs, summing to 63 s.", "Its runs, timed or not, include those on the perfect crystal, and the semilocal search for the defect's structures."]}}